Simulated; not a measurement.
{"material": "Pm-3n Nb₃Te(111) on P6₃/mcm Ti₅Si₃(0001)", "family": "joints between two conductors", "design": {"substrate": "Ti5Si3", "film": "Nb3Te", "fit": 1}, "method": "One abrupt interface between two stoichiometric slabs in vacuum, at 0 K, with the film strained to the substrate. Each crystal was relaxed beforehand in r²SCAN+rVV10 in VASP. The learned potential PET-MAD ranked its faces and endings, and with D3 chose the arrangement, and but for a ferromagnet set the film's thinning and inner displacements and each slab's far face, which DFT holds as they are. r²SCAN+rVV10 in our DFT code (PAW, 480 eV, dipole correction) relaxed up to 6 Å on each side of the interface, and the same atoms of each slab alone, for up to three pairs of endings. The values are those of the pair with the highest work of separation less what its two cuts cost in the potential.", "check_against_measurements": {"summary": "The works were compared with published values for 30 pairs. The 6 pairs of solid elements, whose values rest on estimated surface energies, were 0.27 J/m² off (root mean square), but the 24 of a metal on a carbide, nitride or boride, mostly measured as liquid drops and then raised by 28% (the median by which the solid metals' calculated surface energies exceed their liquids' measured surface tensions), were 1.3 J/m² too high on average, and their differences hardly beat predicting none (1.15 against 1.26 J/m²). The work functions of 41 faces, nearly all of elements, were 0.31 eV off, and 0.11 eV too low on average. Works between other compounds, and the distance, are unchecked. About a fifth of the library was added after this comparison: most of its magnets, ordered alloys and semimetals, every crystal of over 24 atoms, and those with Pr, Nd or a noble gas.", "properties": {"work of separation": {"bar": "missed, with an error in a change of 1.18 J/m², against a bar of 0.45 and 1.44 for predicting no change", "least_change_taken_as_resolved": "1.45 J/m²"}, "contact potential": {"bar": "missed, with an error in a change of 0.41 eV, against a bar of 0.30 and 0.82 for predicting no change", "least_change_taken_as_resolved": "0.45 eV"}}}, "known_limit": "Where a line on other endings gives only their values, their warnings weren't printed. Such an ending may have a field, charge in its bands, next to no gap or rearranged atoms, as about half of those in a test of junctions did.", "warnings": ["Nothing tests whether the two crystals would react, or whether this interface could be grown. Other faces, endings or oxygen contents can give very different values."], "substrate": {"formula": "Ti5Si3", "space_group": "P6_3/mcm", "lattice_lengths_A": [7.44, 7.44, 5.104], "face": "(0001)", "cells_in_the_ending": 1, "outer_planes_before_relaxing": "Ti, Ti₃Si₃ at 1.3 Å, Ti₂ at 2.6 Å", "bare_work_function_eV": 3.25}, "film": {"formula": "Nb3Te", "space_group": "Pm-3n", "lattice_lengths_A": [5.254, 5.254, 5.254], "face": "(111)", "cells_in_the_ending": 1, "outer_planes_before_relaxing": "Nb₃, Te at 0.8 Å, Nb₃ at 1.5 Å, Te at 2.3 Å", "bare_work_function_eV": 3.64}, "fit": "1 cell of Nb₃Te(111) on 1 of Ti₅Si₃(0001), with [01-1] along [11-20], in 47.9 Å² and 72 atoms; the film is strained by +0.1% and +0.1% in the plane and +0.0% along its normal", "values": {"work_of_separation_J_per_m2": 4.24, "shortest_distance_across_A": 2.47, "contact_potential_eV": 0.39}, "standard_errors": {"work_of_separation_J_per_m2": 0.06, "contact_potential_eV": 0.58, "shortest_distance_across_A": 0.01}, "definitions": {"work_of_separation_J_per_m2": "The energy to part the interface into two relaxed slabs, with the film still strained.", "shortest_distance_across_A": "The shortest distance between an atom of the substrate and one of the film.", "contact_potential_eV": "The film's work function less the substrate's, on the bare faces that join.", "standard_errors": "Rough allowances for tied endings, a field in a slab or charge in r²SCAN's bands. They aren't statistical, and leave out the method's own error."}, "search": ["the learned potential PET-MAD, with D3's dispersion, relaxed 128 placings of 6 pairs of endings, and has a work of separation of 4.63 J/m² for this one", "Ti₅Si₃ ends, before relaxing and in one cell of its face, in Ti, Ti₃Si₃ at 1.3 Å, Ti₂ at 2.6 Å", "Nb₃Te ends, before relaxing and in one cell of its face, in Nb₃, Te at 0.8 Å, Nb₃ at 1.5 Å, Te at 2.3 Å"], "other_endings": ["in the same DFT with Ti₅Si₃ ending in Ti₃Si₃, Ti₂ at 1.3 Å, Ti₃Si₃ at 2.6 Å, which ranks 0.07 J/m² behind: contact potential −0.77 eV and work of separation 4.13 J/m²", "in the same DFT with Ti₅Si₃ ending in Ti₂, Ti₃Si₃ at 1.3 Å, Ti₂ at 2.6 Å, which ranks 0.08 J/m² behind: contact potential +0.73 eV and work of separation 4.11 J/m²", "another pair of endings ties with the first, in this ranking or in the potential's alone, so its values could have come first"], "bonding": "shortest distance across 2.47 Å (Nb–Si, the film's atom first); contacts within 1.17 times their covalent radii and 0.7 Å of both atoms' shortest: Nb–Si 6.3 per nm² at 2.47 Å, Nb–Ti 25.0 per nm² at 2.86–3.46 Å, Te–Ti 6.3 per nm² at 3.03 Å", "structure": {"cell_A": [[7.44, 0.0, 0.0], [-3.72, 6.443, 0.0], [0.0, 0.0, 38.4]], "symbols": "Ti Ti Ti Ti Si Si Si Ti Ti Ti Ti Ti Si Si Si Ti Ti Ti Ti Ti Si Si Si Ti Ti Ti Ti Ti Si Si Si Ti Ti Ti Ti Ti Si Si Si Ti Te Nb Nb Nb Te Nb Nb Nb Te Nb Nb Nb Te Nb Nb Nb Te Nb Nb Nb Te Nb Nb Nb Te Nb Nb Nb Te Nb Nb Nb", "substrate_atoms": 40, "positions_from_the_learned_potential_A": [[3.72, 2.15, 6.85], [4.62, 4.86, 8.24], [5.61, 0.02, 8.24], [0.93, 1.57, 8.24], [5.95, 2.53, 8.01], [2.94, 0.02, 8.0], [2.27, 3.89, 8.01], [-0.0, 4.3, 9.18], [3.72, 2.15, 9.33], [6.51, 1.6, 10.6], [1.86, 0.0, 10.6], [2.8, 4.83, 10.6], [-2.24, 3.92, 10.62], [0.8, 6.42, 10.62], [1.45, 2.54, 10.62], [3.72, 2.15, 11.87], [-0.0, 4.29, 11.88], [4.65, 4.83, 13.15], [1.86, 6.44, 13.15], [0.93, 1.61, 13.15], [-1.46, 2.53, 13.15], [-0.8, 6.44, 13.15], [2.26, 3.92, 13.15], [-0.0, 4.29, 14.46], [3.72, 2.15, 14.4], [6.52, 1.56, 15.64], [1.82, 0.01, 15.63], [2.83, 4.86, 15.63], [-2.21, 3.92, 15.74], [0.78, 6.4, 15.73], [1.43, 2.57, 15.73], [3.72, 2.15, 16.84], [-0.0, 4.29, 17.25], [4.66, 4.78, 18.4], [5.53, 0.02, 18.4], [0.97, 1.64, 18.39], [5.89, 2.47, 17.95], [2.91, 0.11, 17.95], [2.36, 3.86, 17.95], [3.72, 2.15, 19.48], [-0.01, 4.29, 31.55], [2.01, 2.07, 30.63], [4.62, 0.72, 30.64], [4.49, 3.65, 30.64], [3.71, 6.44, 30.17], [1.89, 4.21, 29.26], [-0.88, 5.99, 29.26], [-1.04, 2.69, 29.26], [3.71, 2.15, 28.36], [5.59, 0.01, 27.8], [4.63, 4.84, 27.8], [0.92, 1.59, 27.8], [-0.01, 4.29, 27.01], [5.59, 2.14, 26.24], [2.78, 3.77, 26.24], [2.77, 0.52, 26.24], [3.71, 6.44, 25.49], [-1.88, 4.3, 24.75], [0.93, 2.67, 24.75], [0.93, 5.91, 24.75], [3.71, 2.15, 23.96], [-1.89, 6.44, 23.22], [6.52, 1.59, 23.22], [2.8, 4.85, 23.22], [-0.01, 4.3, 22.55], [1.85, 2.15, 21.7], [4.65, 0.53, 21.7], [4.65, 3.77, 21.7], [7.44, 0.0, 20.72], [1.79, 4.35, 20.3], [-0.95, 5.82, 20.3], [-0.85, 2.72, 20.3]], "relaxed_positions_A": [[3.72, 2.15, 6.85], [4.62, 4.86, 8.24], [5.61, 0.02, 8.24], [0.93, 1.57, 8.24], [5.95, 2.53, 8.01], [2.94, 0.02, 8.0], [2.27, 3.89, 8.01], [-0.0, 4.3, 9.18], [3.72, 2.15, 9.33], [6.51, 1.6, 10.6], [1.86, 0.0, 10.6], [2.8, 4.83, 10.6], [-2.24, 3.92, 10.62], [0.8, 6.42, 10.62], [1.45, 2.54, 10.62], [3.72, 2.15, 11.87], [-0.0, 4.29, 11.88], [4.65, 4.83, 13.15], [1.86, 6.44, 13.15], [0.93, 1.61, 13.15], [-1.46, 2.53, 13.15], [-0.8, 6.44, 13.15], [2.26, 3.92, 13.15], [-0.0, 4.3, 14.46], [3.72, 2.15, 14.41], [6.51, 1.57, 15.64], [1.82, 0.02, 15.64], [2.82, 4.85, 15.64], [-2.2, 3.92, 15.76], [0.77, 6.39, 15.76], [1.43, 2.57, 15.76], [3.72, 2.15, 16.85], [-0.0, 4.3, 17.25], [4.66, 4.8, 18.4], [5.54, 0.01, 18.4], [0.95, 1.64, 18.4], [5.88, 2.48, 17.98], [2.93, 0.11, 17.98], [2.35, 3.85, 17.98], [3.72, 2.15, 19.51], [-0.0, 4.29, 31.59], [2.02, 2.07, 30.68], [4.63, 0.72, 30.68], [4.5, 3.65, 30.68], [3.72, 6.44, 30.21], [1.9, 4.21, 29.3], [-0.88, 5.99, 29.31], [-1.03, 2.69, 29.3], [3.72, 2.15, 28.4], [5.59, 0.01, 27.84], [4.63, 4.84, 27.84], [0.93, 1.59, 27.84], [-0.0, 4.29, 27.06], [5.6, 2.14, 26.28], [2.78, 3.77, 26.29], [2.78, 0.52, 26.29], [3.72, 6.44, 25.54], [-1.87, 4.3, 24.8], [0.93, 2.68, 24.8], [0.93, 5.91, 24.8], [3.72, 2.15, 23.97], [-1.88, 6.44, 23.25], [6.52, 1.6, 23.25], [2.79, 4.85, 23.25], [-0.0, 4.3, 22.59], [1.85, 2.13, 21.7], [4.66, 0.54, 21.7], [4.64, 3.77, 21.7], [7.44, -0.0, 20.76], [1.79, 4.35, 20.34], [-0.94, 5.82, 20.34], [-0.85, 2.72, 20.34]], "largest_force_eV_per_A": 0.007}, "run_times": ["structure search with the learned potential PET-MAD and D3 (72 atoms): 290 s on 16 vCPUs (AMD EPYC).", "r²SCAN+rVV10 relaxation of a slab in our DFT code, 7 runs (32 to 72 atoms): 67 to 409 s each on 16 vCPUs (AMD EPYC, Intel Xeon).", "r²SCAN+rVV10 single point of a slab in our DFT code, 7 runs (32 to 72 atoms): 40 to 766 s each on 16 vCPUs (AMD EPYC, Intel Xeon)."]}